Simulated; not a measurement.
{"formula": "MgZnSe2", "space_group": "P-4m2", "property": "a dopant's or impurity's charge states, levels and formation energy", "of": {"defect": "Na on Zn's site"}, "series": ["Guests on Zn's site in MgZnSe2 (P-4m2)", "Na on Zn's site in different crystals"], "results": {"r²SCAN+rVV10": {"method": {"name": "r²SCAN+rVV10 supercell at one k-point, searched from several starting structures in PBEsol, corrected for its size, and set against HSE06's band edges, with the energies of the states that are stable or nearly so from a larger supercell of 96 atoms", "program": "VASP 6.6.1 for the supercells and the alignment of the band edges, and our DFT code for the host's permittivities, gap in HSE06 and competing phases, with our own scripts for the search, the relaxations and the size correction", "known_error": "As it's run here, 23 levels of single acceptors were 0.20 eV from measured ones on average, or 48% of their mean depth, and mostly too deep. It gave no value for 1 more, which may be the harder ones. The tests of the method as it's run here weren't blind: the calculation, and our rules for which values count, were refined after results on those cases had been seen, though nothing was fitted to them. With earlier builds and no larger supercell, a blind test missed our pass mark on 15 acceptors, whose depths were 0.20 eV from measured ones on average (75% of the mean depth), and mostly too large. Localised holes have come out as much as 0.8 eV too deep, which for Zn in Ga₂O₃ was 108% of the measured depth. Formation energies were checked only for 8 interstitial 3d metals in Si, and were 0.43 eV (16%) from measured ones on average, and mostly too low.", "formation_energies": "They are VASP's, all raised by 0.06 eV, which is our DFT code's difference from it on single points at a charge of −1, each with its own elements. That is because VASP's PAW files here are lighter."}, "values": {"host_band_gap_in_HSE06_eV": 2.94, "stable_charges": [0, -1], "further_charges_may_be_stable": true, "transition_levels": [{"charges": "0/-1", "rests_on": "the carrier's orbital in the distorted cell without it, which avoids self-interaction", "above_valence_band_eV": 0.67, "below_conduction_band_eV": 2.27}], "formation_energy_with_fermi_level_at_valence_band_top_eV": {"+1": 1.63, "0": 1.31, "-1": 1.98}, "formation_energy_with_fermi_level_in_mid_gap_eV": 0.51, "growth_for_these_energies": {"favours_the_defect": "most", "chemical_potentials_from_elements_at_0_K_eV": {"Na": -1.92, "Zn": -1.59}, "in_equilibrium_with": ["the phases into which the crystal would decompose, in its place", "solid Na₂Se₃ (structure by analogy)", "solid ZnSe from the Materials Project", "solid Na₄Zn₃Se₅ from the Materials Project"]}, "unpaired_electrons": {"0": 1, "-1": 0}, "capture_of_a_carrier": {"charge_before": 0, "captures": "electron", "zero_phonon_line_eV": 2.27, "relaxation_energy_eV": 0.39, "mean_phonon_energy_meV": 27, "huang_rhys_factor": 14.5, "classical_barrier_to_nonradiative_capture_eV": 2.27, "emission_peak_if_radiative_eV": 1.88, "emission_width_at_300_K_eV": 0.35}}, "bader_charges": {"method": "Bader's partition of r²SCAN+rVV10's density in our DFT code, on VASP's structures and spins, in units of e. They are usually much smaller than formal charges.", "by_the_cell's_charge": {"−1": {"guest": 0.82, "atom_that_it_replaces": 0.85, "nearest_neighbours": [{"element": "Se", "count": 4, "mean_charge": -1.4, "in_the_perfect_crystal": -1.25}]}}}, "second_code": {"method": "Our DFT code repeated the stable states in r²SCAN+rVV10 as single points on VASP's structures and spins, with its own PAW files and its own energies of the elements. It then searched each for a lower electronic state, with the spin free and the atoms held. The structures, the band edges, any change in a larger supercell and any hydrogen-like estimate are taken from the first calculation, so those aren't checked. For a localised carrier only the closed shell at its structure was repeated, since its energy is taken from that.", "levels_above_valence_band": {"(0/−1)": {"VASP_eV": 0.67, "dft_eV": 0.67, "difference_as_percent_of_the_gap": 0.0}}, "formation_energy_from_the_elements_in_mid_gap": {"VASP_eV": 0.13, "dft_eV": 0.18, "difference_as_percent": 44.4}, "search_by_charge": {"−1": "It found no state more than 0.05 eV lower."}}}, "HSE06": {"method": {"name": "HSE06 supercell at one k-point, with the atoms relaxed from where r²SCAN+rVV10 left them after a search in PBEsol, and also from where the other hybrid did, and corrected for its size, with r²SCAN+rVV10's changes of energy in a larger supercell of 96 atoms", "program": "Our DFT code, after the semilocal runs in VASP 6.6.1, with our own scripts for the search, the relaxations and the size correction", "known_error": "As it's run here, 22 levels of single acceptors were 0.12 eV from measured ones on average, or 29% of their mean depth. It gave no value for 2 more, which may be the harder ones. The tests of the method as it's run here weren't blind: the calculation, and our rules for which values count, were refined after results on those cases had been seen, though nothing was fitted to them. It usually binds a localised hole less deeply than the study in r²SCAN does."}, "values": {"host_band_gap_eV": 2.94, "stable_charges": null, "transition_levels": [{"charges": "+1/0", "above_valence_band_eV": null, "below_conduction_band_eV": null}, {"charges": "0/-1", "above_valence_band_eV": null, "below_conduction_band_eV": null}]}}, "DD-RSH-CAM": {"method": {"name": "DD-RSH-CAM supercell at one k-point, with the atoms relaxed from where r²SCAN+rVV10 left them after a search in PBEsol, and corrected for its size, with r²SCAN+rVV10's changes of energy in a larger supercell of 96 atoms", "program": "Our DFT code, after the semilocal runs in VASP 6.6.1, with our own scripts for the search, the relaxations and the size correction", "known_error": "As it's run here, 20 levels of single acceptors were 0.53 eV from measured ones on average, or 122% of their mean depth, and mostly too deep. We count that as a miss. It gave no value for 4 more, which may be the harder ones. The tests of the method as it's run here weren't blind: the calculation, and our rules for which values count, were refined after results on those cases had been seen, though nothing was fitted to them. Localised holes have come out over 1 eV too deep, which for Li in MgO is over 150% of the measured depth."}, "values": {"host_band_gap_eV": 3.75, "stable_charges": [2, 1, -1], "further_charges_may_be_stable": true, "transition_levels": [{"charges": "+2/+1", "above_valence_band_eV": 0.1, "below_conduction_band_eV": 3.65}, {"charges": "+1/-1", "above_valence_band_eV": 0.68, "below_conduction_band_eV": 3.07}]}}}, "agreement": "The functionals r²SCAN+rVV10 and DD-RSH-CAM agree that this defect can turn negative (an acceptor level), but not on whether it can also turn positive (a donor level): in r²SCAN+rVV10 it is stable at a charge of 0 and −1; in DD-RSH-CAM at +2, +1 and −1. A level counts here however deep it is, and needn't dope the crystal. Further charges may be stable in each. The defect has no settled list of charges in HSE06. No level has a value in two of them. Levels that aren't settled in HSE06 are left out of this comparison, and may differ more. These results aren't independent: the hybrids start from r²SCAN+rVV10's structures and spins, or from each other's, and try no other charge, and r²SCAN+rVV10 takes HSE06's band edges.", "formation_energy_from_the_elements_in_mid_gap": {"about": "The guest comes from its element at 0 K, and any atom that it replaces returns to its own, so no compound limits their chemical potentials. The Fermi level is in the middle of HSE06's gap, and each method has its own lowest charge there. The elements have r²SCAN's structures and magnetic orders in each method, but for weak moments and moves worth under 0.05 eV, and any change that r²SCAN found in a larger supercell is added in each. Unless it's noted otherwise, the r²SCAN and rev-vdW-DF2 values are VASP's, shifted by our DFT code's difference from it on single points in r²SCAN. The HSE06 value comes from the same code and supercells as its levels, with no dispersion forces. The rev-vdW-DF2 value comes from single points in VASP on r²SCAN's structures and spins, at each charge within 0.5 eV of the lowest in r²SCAN. HSE06's and rev-vdW-DF2's formation energies haven't been checked against measurements.", "r²SCAN+rVV10": {"program": "VASP, shifted towards our DFT code", "charge": -1, "energy_eV": 0.18}, "HSE06": {"program": "our DFT code", "charge": -1, "energy_eV": 0.53, "by_charge_with_fermi_level_at_valence_band_top_eV": {"−1": 2.0}}, "rev-vdW-DF2": {"program": "VASP, shifted towards our DFT code", "charge": -1, "energy_eV": 0.4}, "agreement": {"on_the_sign": "they agree", "spread_eV": 0.35, "spread_as_percent_of_the_mean_size": 95}}, "explaining_quantities": {"about": "These are for the first supercell, and the charges that came out stable, except those whose energy is only an estimate. Each functional relaxes from the last one's structure, and stops once it's predicted to gain under 8 meV more (16 in r²SCAN, after its first step), so distances may be a few hundredths of an Å off its own minimum, or still the last one's. One k-point can split bonds that should be equal, by as much as 6% for a soft centre in a narrow gap, and so a splitting of that size doesn't show a real distortion. A guest's move off its site may be false too. Orbitals are Kohn–Sham ones at the supercell's one k-point, which misses the band edges, and count from that functional's own valence-band top with no correction for the cell's charge, so they aren't transition levels. The nearest atoms needn't all be bonded.", "host_band_edges_on_r²SCAN+rVV10's_structure_with_the_mean_potentials_aligned": {"r²SCAN+rVV10": {"valence_band_top_eV": 0.0, "conduction_band_bottom_eV": 2.42}, "HSE06": {"valence_band_top_eV": -0.35, "conduction_band_bottom_eV": 2.6}}, "host_static_permittivity_in_r²SCAN_principal_values": [7.8, 8.1, 8.1], "r²SCAN+rVV10": {"moments_and_shares": "within VASP's atomic spheres", "nearest_atoms_of_the_replaced_atom_Å": {"Se": [2.46, 2.47, 2.47, 2.47]}, "by_charge": {"0": {"nearest_atoms_Å": {"Se": [2.69, 2.69, 2.7, 2.95]}, "guest_off_its_site_Å": 0.03, "largest_move_of_a_host_atom_Å": 0.5, "percent_of_the_trapped_carrier_on_the_guest": 1}, "-1": {"no_atom_moved_in_this_functional": true, "nearest_atoms_Å": {"Se": [2.71, 2.71, 2.71, 2.72]}, "guest_off_its_site_Å": 0.02, "largest_move_of_a_host_atom_Å": 0.26, "the_cell's_moment_μB": 0, "highest_filled_orbital": {"eV": 0.07, "percent_on_the_guest": 1}, "lowest_empty_orbital": {"eV": 3.5, "percent_on_the_guest": 0}}}}, "HSE06": {"moments_and_shares": "Hirshfeld's and Voronoi's, in our DFT code", "nearest_atoms_of_the_replaced_atom_Å": {"Se": [2.47, 2.47, 2.47, 2.47]}, "by_charge": {"+1": {"is_settled": false, "nearest_atoms_Å": {"Se": [2.6, 2.61, 2.75, 2.79]}, "guest_off_its_site_Å": 0.78, "largest_move_of_a_host_atom_Å": 0.93, "the_cell's_moment_μB": 0, "highest_filled_orbital": {"eV": 0.13, "percent_on_the_guest": 5}, "lowest_empty_orbital": {"eV": 2.79, "percent_on_the_guest": 0}}, "-1": {"is_settled": false, "nearest_atoms_Å": {"Se": [2.69, 2.7, 2.7, 2.7]}, "guest_off_its_site_Å": 0.02, "largest_move_of_a_host_atom_Å": 0.24, "the_cell's_moment_μB": 0, "highest_filled_orbital": {"eV": 0.03, "percent_on_the_guest": 3}, "lowest_empty_orbital": {"eV": 4.09, "percent_on_the_guest": 1}}}}, "DD-RSH-CAM": {"moments_and_shares": "Hirshfeld's and Voronoi's, in our DFT code", "nearest_atoms_of_the_replaced_atom_Å": {"Se": [2.48, 2.48, 2.48, 2.48]}, "by_charge": {"+2": {"nearest_atoms_Å": {"Se": [2.6, 2.74, 2.76, 2.83]}, "guest_off_its_site_Å": 0.96, "largest_move_of_a_host_atom_Å": 0.89, "the_cell's_moment_μB": 1, "moment_on_the_guest_μB": 0.04, "highest_filled_orbital": {"eV": -0.11, "percent_on_the_guest": 4}, "lowest_empty_orbital": {"eV": 1.3, "percent_on_the_guest": 7}}, "+1": {"nearest_atoms_Å": {"Se": [2.59, 2.6, 2.74, 2.79]}, "guest_off_its_site_Å": 0.77, "largest_move_of_a_host_atom_Å": 0.94, "the_cell's_moment_μB": 0, "highest_filled_orbital": {"eV": 0.15, "percent_on_the_guest": 6}, "lowest_empty_orbital": {"eV": 3.52, "percent_on_the_guest": 1}}, "-1": {"nearest_atoms_Å": {"Se": [2.68, 2.68, 2.69, 2.69]}, "guest_off_its_site_Å": 0.02, "largest_move_of_a_host_atom_Å": 0.22, "the_cell's_moment_μB": 0, "highest_filled_orbital": {"eV": 0.06, "percent_on_the_guest": 4}, "lowest_empty_orbital": {"eV": 4.91, "percent_on_the_guest": 1}}}}}, "structure": {"host": {"relaxed_in": "r²SCAN+rVV10", "relaxed_by": "our DFT code", "cell": {"a": 4.081, "c": 5.816}, "sites": [["Mg", "1a", 0, 0, 0], ["Zn", "1c", 0.5, 0.5, 0.5], ["Se", "2g", 0, 0.5, 0.2628]], "starting_structure": "an ordered model of a disordered alloy, made by putting other elements into a structure from the Materials Project or the Crystallography Open Database and relaxing it with the learned potential PET-OMat"}, "defect_in_r²SCAN+rVV10": {"supercell_vectors_Å": [[-4.081, -8.161, -5.816], [4.081, -8.161, 5.816], [-8.161, 4.081, 5.816]], "the_16_nearest_atoms_from_the_guest_by_charge_Å": {"0": [["Se", 2.23, 0.01, -1.5], ["Se", -2.25, 0.0, -1.48], ["Se", -0.03, -2.22, 1.53], ["Se", -0.02, 2.44, 1.66], ["Mg", 2.04, -2.04, -2.92], ["Zn", 0.01, -4.11, 0.03], ["Zn", 4.11, -0.01, -0.01], ["Mg", -2.1, -2.03, -2.91], ["Mg", 2.04, -2.12, 2.89], ["Mg", 2.05, 2.02, -2.97], ["Mg", -2.12, 1.99, -2.97], ["Zn", -0.04, 4.16, -0.13], ["Zn", -4.17, -0.04, -0.05], ["Mg", -2.08, -2.11, 2.95], ["Mg", 2.14, 2.06, 3.02], ["Mg", -2.19, 2.06, 3.0]], "-1": [["Se", -0.01, -2.21, 1.56], ["Se", -0.01, 2.23, 1.54], ["Se", -2.25, 0.01, -1.52], ["Se", 2.25, 0.02, -1.52], ["Zn", 0.02, -4.08, 0.05], ["Zn", -0.03, 4.1, 0.04], ["Mg", 2.07, -2.03, -2.92], ["Zn", 4.13, 0.04, -0.01], ["Mg", 2.07, 2.06, -2.93], ["Mg", 2.05, -2.08, 2.94], ["Zn", -4.14, 0.0, -0.05], ["Mg", -2.12, -2.03, -2.93], ["Mg", -2.1, 2.04, -2.93], ["Mg", -2.06, -2.06, 2.96], ["Mg", 2.03, 2.11, 2.94], ["Mg", -2.07, 2.11, 2.94]]}}}, "notes": {"on all the methods": ["Charges from +3 to −1 were calculated, in a supercell of 48 atoms whose images lie 10.8 Å apart. There, at one mean-value k-point, away from Γ, VASP relaxed 40 defect structures with PBEsol, and then, with r²SCAN+rVV10, the best at each charge that the defect held. A relaxation stops, often at its first step in the second functional, once it is predicted to gain under 4 meV more in the first or 8 meV in the second (16 after its first step), and that gain is counted. One that runs out of steps may have up to 50 meV left. The size correction (after Kumagai and Oba) uses a static permittivity of 7.8 to 8.1 by axis. Of the structures in PBEsol, 16 began from random distortions, at charges of +1 and −1. Where PBEsol left other forms near the best there, the lowest few were relaxed in r²SCAN+rVV10 too. Last, five in PBEsol began from the best structure of a nearby charge. That stage found no clearly lower state that is counted.", "Only the nearest neighbours are listed, so longer bonds may be left out.", "Every value leaves out spin–orbit coupling, which in r²SCAN+rVV10 narrows the host's gap by 0.12 eV (5%).", "The host was relaxed with its symmetry kept. On a coarser k-mesh that both codes took, VASP's gap with the supercell's PAW files differs from our DFT code's in HSE06 by −0.015 eV (−0.5%), and in DD-RSH-CAM by −0.023 eV (−0.6%).", "DD-RSH-CAM's share of exact exchange comes from the electronic permittivity in r²SCAN, and wasn't made self-consistent. Fitted to the screening in the random-phase approximation on r²SCAN's bands, its inverse range is 1.19 Å⁻¹.", "The search can still miss a lower structure. In 91 settled defects of a random sample, twelve further random starting structures at each charge that they held lowered the least energy at some Fermi level by over 0.1 eV in 11, in r²SCAN's first supercell. The median of those falls was 0.4 eV (17% of the gap), and the largest 1.9 eV. Counting unstable charges too, 27 of 424 states fell by over 0.1 eV. This record's values include no such further random structures.", "To scale any error here, 0.1 eV is 3.4% of this crystal's gap in HSE06. The tests and other runs of ours that the methods' notes cite mostly used earlier builds of the programs."], "on r²SCAN+rVV10": ["Aligned by the mean electrostatic potential, HSE06's valence-band top lies 0.35 eV below r²SCAN+rVV10's, and its conduction-band bottom 0.18 eV above r²SCAN+rVV10's, whose gap is 2.42 eV with the supercell's settings. Unless it is said below, a deep level stays put while those edges move, so its depth changes by that edge's shift.", "With r²SCAN+rVV10, VASP also relaxed the states that are stable or nearly so in a larger supercell, of 96 atoms whose images lie 14.2 Å apart, and corrected them likewise. That changed their energies by +0.07 eV at +1, +0.06 eV at 0 with the hole trapped and −0.01 eV at −1. The results include those changes, while the structures are the first cell's. Any other charge takes the change of the nearest one that was repeated without a trapped carrier. Counting from the valence-band top, the first cell alone gave (0/−1) at 0.74 eV.", "At the level (0/−1) the hole is localised on a single Se (one with 2 Mg, 1 Na and 1 Zn neighbours), though it is at the point of spreading. Its energy is taken from the orbital that it empties, in the distorted cell with that orbital filled, since r²SCAN would spread it out, and moves with the valence-band top from r²SCAN to HSE06. It isn't known whether the defect can turn positive, since no starting structure put a second hole into the first one's distortion.", "At a charge of −1, it has 4 Se at 2.71 Å, where Zn had 4 Se at 2.46 Å. At a charge of 0 the defect has the localised hole. 58% of its orbital is on one Se, with 10% on another Se nearby. The first Se's bond to Zn, of 2.40 Å, lengthens by 0.08 Å, its 2 bonds to Mg, of 2.49 Å, lengthen by 0.10 Å, and its bond to Na, of 2.71 Å, lengthens by 0.24 Å. The Se moves 0.26 Å relative to those neighbours.", "At a charge of +1 it or the atoms near it can rearrange, but the best such structure that was found misses being stable by 0.32 eV where it comes nearest: it has 4 Se at 2.60 to 2.79 Å, where Zn had 4 Se at 2.46 Å, and lies 0.8 Å off the site, and 2 Se atoms have moved 0.9 Å off their sites, and two Se have formed a bond of 2.43 Å.", "These energies put the crystal 29 meV per atom above its competing phases of other formulas, which is within the functional's error, so it is taken as level with them, which narrows the chemical potentials' range or fixes them.", "At a charge of 0 the defect can capture an electron from the conduction-band bottom, which frees 2.27 eV. The atoms then move, by 3.3 amu^½ Å in mass-weighted distance, and give 0.39 eV to phonons, so the emission peaks at 1.88 eV. That relaxation includes its change of −0.06 eV from the first supercell to the larger one in r²SCAN+rVV10. Of the first supercell's 0.45 eV, 0.13 eV is the correction for the cell's size, mostly for the ions' polarisation beyond it. The motion and its forces are only those within the cell. By the forces that set off that motion, the phonons' mean energy is 27 meV, and so the Huang–Rhys factor is 14. That makes the band 0.24 eV wide at half its height in the cold, and 0.35 eV at 300 K. The two states' parabolas cross 2.3 eV up, which is the classical barrier to capture without light. Any error in HSE06's gap passes into these energies. Stiff modes rule the phonons' mean energy, so the Huang–Rhys factor is a lower bound. In our tests of an earlier version of this method in GaN, emission peaks were 0.15 to 0.9 eV too low, or 4 to 26% of its gap.", "With the Fermi level less than 0.96 eV below the conduction-band bottom its energy is below zero, so it would form until it had pushed the Fermi level back.", "HSE06 often makes so wide a gap too narrow, by a few tenths of an eV or, in the widest, by over 2 eV, so levels may lie further from one edge or both than is given, and one just inside the true gap may be missed. The edges' error also passes into the formation energies of charged states, and of those with a shallow or localised carrier.", "The chemical potentials rest on energies at 0 K in r²SCAN+rVV10, by our DFT code, of the elements, the host and any competing phases, each relaxed within its symmetry and searched for lower magnetic states in small cells. Those phases were picked from lists of known and predicted crystals by earlier calculations and learned potentials' estimates, so one may have been missed. Unmeasured cells that seem to be only the host with a little of the guest weren't counted.", "The potentials depend on a compound of which our lists have no measured structure. If it isn't really so stable, the defect would usually cost less."], "on HSE06": ["Our DFT code then relaxed the perfect cell and six of the defect's structures in HSE06, on the same lattice but without dispersion forces. The perfect cell's atoms moved by up to 0.01 Å, which gained 0.00 eV, and the defect's structures were given the same moves beforehand. The valence-band top and the gap of 2.94 eV are HSE06's by our DFT code for the crystal's own cell, whose atoms were relaxed likewise, but on a k-mesh and with its symmetry kept. That hardly changed the gap.", "At each structure's end our DFT code searched for a lower electronic state, with the net spin free. The atoms were held in that search, so it can miss a state that is lower only once they have moved. For the states that count it found none more than 0.03 eV lower.", "At a charge of +2 the defect was also relaxed from the structure and spin that it has in DD-RSH-CAM, which gave no clearly lower state that it holds tightly.", "With r²SCAN+rVV10, VASP also relaxed the states that are stable or nearly so in a larger supercell, of 96 atoms whose images lie 14.2 Å apart, and corrected them likewise. That changed their energies by +0.07 eV at +1, +0.06 eV at 0 and −0.01 eV at −1. HSE06 wasn't run in that cell, and its energies at those charges are given the same changes. Any other charge takes the change of the nearest one that was repeated without a trapped carrier. Where its own hole is spread and not trapped, that state takes the change of the one without it.", "As the Fermi level rises through the gap, the defect's charge seems to go from +1 to 0, then −1. (+1/0) isn't settled: at a charge of 0, the study in r²SCAN, with self-interaction taken out, traps its hole, and the hybrid binds it less than that study does, and by under 0.6 eV if at all, starting from a structure from that study. The charge of +1 may not be stable at all, since the state at a charge of 0 may lie lower. (0/−1) isn't settled: at a charge of 0, the study in r²SCAN, with self-interaction taken out, traps its hole, and the hybrid binds it less than that study does, and by under 0.6 eV if at all, starting from a structure from that study. Whatever that state's energy, the charges +1 and −1 cross 0.31 eV above the valence-band top and 2.63 eV below the conduction-band bottom, so the acceptor level is at least that deep.", "Counting from the valence-band top, the study from r²SCAN+rVV10's energies, in the same gap, has (0/−1) at 0.67 eV. That study's energy at a charge of 0 isn't plain r²SCAN's, whose self-interaction tends to spread a carrier. The trapped hole's energy is taken from its orbital, as calculated in the same structure without that carrier.", "At a charge of −1, it has 4 Se at 2.70 Å, where Zn had 4 Se at 2.47 Å. At a charge of +1, it has 4 Se at 2.60 to 2.79 Å, where Zn had 4 Se at 2.47 Å, and lies 0.8 Å off the site, and 2 Se atoms have moved 0.9 Å off their sites, and two Se have formed a bond of 2.38 Å.", "The defect's own relaxation in HSE06 gained 0.01 eV at +1 and 0.00 eV at −1. With self-interaction taken out, the study in r²SCAN traps a hole 0.67 eV from the valence-band top, at a charge of 0. Methods can differ by half an eV or more on such a carrier, even on one structure.", "These further numbers aren't settled. A state at a charge of 0 isn't counted, since a carrier is bound less than in r²SCAN with its self-interaction taken out. A state at a charge of +2 isn't counted, since a carrier is held only weakly or loosely, and a distortion that wasn't calculated might trap it. If they are counted, then by HSE06's own states, at +2, +1, 0 and −1, (+1/0) lies 0.26 eV above the valence-band top, (0/−1) lies 0.36 eV above the valence-band top and the uncounted state at a charge of +2 misses being stable by 0.21 eV. The energy of so spread a hole depends on the cell. At its one k-point, the perfect crystal's highest filled level lies 0.26 eV below the valence-band top, and the hole gains up to 0.11 eV by exchange with itself.", "No starting structure put a second hole into the first one's distortion, so a state with two may lie lower than any here, which would deepen its level or add one.", "HSE06 often makes so wide a gap too narrow, by a few tenths of an eV or, in the widest, by over 2 eV, so levels may lie further from one edge or both than is given, and one just inside the true gap may be missed.", "This Na has no valence electron left to give once the defect's charge is −1, so at +1 the further holes are on the host's atoms."], "on DD-RSH-CAM": ["Our DFT code then relaxed the perfect cell and five of the defect's structures in DD-RSH-CAM, on the same lattice but without dispersion forces. The perfect cell's atoms moved by up to 0.02 Å, which gained 0.04 eV, and the defect's structures were given the same moves beforehand. The valence-band top and the gap of 3.75 eV are DD-RSH-CAM's by our DFT code for the crystal's own cell, whose atoms were relaxed likewise, but on a k-mesh and with its symmetry kept. That widened the gap by 0.01 eV. DD-RSH-CAM's share of exact exchange falls from 100% at short range to 19% at long range, which is the inverse of the crystal's electronic permittivity, and is half way between at 0.4 Å.", "At each structure's end our DFT code searched for a lower electronic state, with the net spin free. The atoms were held in that search, so it can miss a state that is lower only once they have moved. For the states that count it found none more than 0.03 eV lower.", "With r²SCAN+rVV10, VASP also relaxed the states that are stable or nearly so in a larger supercell, of 96 atoms whose images lie 14.2 Å apart, and corrected them likewise. That changed their energies by +0.07 eV at +1, +0.06 eV at 0 and −0.01 eV at −1. DD-RSH-CAM wasn't run in that cell, and its energies at those charges are given the same changes. Any other charge takes the change of the nearest one that was repeated without a trapped carrier. Where its own hole is spread and not trapped, that state takes the change of the one without it.", "As the Fermi level rises through the gap, the defect's charge goes from +2 to +1, then −1. (+2/+1) lies 0.10 eV above the valence-band top and 3.65 eV below the conduction-band bottom. (+1/−1) lies 0.68 eV above the valence-band top and 3.07 eV below the conduction-band bottom. It takes more than one electron at once, but there the charge 0 lies 0.05 eV higher, so near that a negative U isn't shown.", "Counting from the valence-band top, the study from r²SCAN+rVV10's energies, in HSE06's gap of 2.9 eV, has (0/−1) at 0.67 eV. That puts (0/−1) 2.27 eV below HSE06's conduction-band bottom. That study's energy at a charge of 0 isn't plain r²SCAN's, whose self-interaction tends to spread a carrier. The trapped hole's energy is taken from its orbital, as calculated in the same structure without that carrier.", "At a charge of −1, it has 4 Se at 2.68 Å, where Zn had 4 Se at 2.47 Å. At a charge of +1, it has 4 Se at 2.59 to 2.79 Å, where Zn had 4 Se at 2.47 Å, and lies 0.8 Å off the site, and 2 Se atoms have moved 0.9 Å off their sites, and two Se have formed a bond of 2.35 Å. At a charge of +2, with one unpaired electron and 60% of the atoms' spin on one Se, it has 4 Se at 2.60 to 2.83 Å, where Zn had 4 Se at 2.47 Å, and lies 1.0 Å off the site, and 3 Se atoms have moved 0.8 to 0.9 Å off their sites, and two Se have formed a bond of 2.40 Å.", "The defect's own relaxation in DD-RSH-CAM gained 0.07 eV at +2, 0.02 eV at +1, 0.01 eV at 0 and 0.01 eV at −1. With self-interaction taken out, the study in r²SCAN traps a hole 0.67 eV from the valence-band top, at a charge of 0. Methods can differ by half an eV or more on such a carrier, even on one structure.", "The following capture's numbers are only for information, and aren't settled, since one of its two states isn't counted as stable. At a charge of 0 the defect can capture an electron from the conduction-band bottom, which frees 3.12 eV. The atoms then move, by 3.6 amu^½ Å in mass-weighted distance, and give 0.46 eV to phonons, so the emission peaks at 2.66 eV. Of that relaxation, 0.11 eV is the correction for the cell's size, mostly for the ions' polarisation beyond it. The motion and its forces are only those within the cell. By the forces that set off that motion, the phonons' mean energy is 27 meV, and so the Huang–Rhys factor is 17. That makes the band 0.26 eV wide at half its height in the cold, and 0.38 eV at 300 K. The two states' parabolas cross 3.9 eV up, which is the classical barrier to capture without light. Any error in DD-RSH-CAM's gap passes into these energies. This capture is at the level (0/−1), 0.63 eV above the valence-band top and 3.12 eV below the conduction-band bottom. That isn't among the levels above, since the state at a charge of 0 misses being stable by 0.05 eV where it comes nearest. In that state, with one unpaired electron and 59% of the atoms' spin on one Se, it has 4 Se at 2.68 to 2.93 Å, where Zn had 4 Se at 2.47 Å.", "That near the valence-band top, and at so high a charge, (+2/+1) may not lie in the gap at all, given the error of the correction for the cell's size.", "No starting structure put a second hole into the first one's distortion, so a state with two may lie lower than any here, which would deepen its level or add one.", "The search can miss holes that are trapped on separate anions, and the hybrid was given a further start for them only where its notes say so, on one choice of atoms. So a state with several holes may lie lower than any here, by some tenths of an eV or more, which would move or add levels on the valence band's side.", "This Na has no valence electron left to give once the defect's charge is −1, so at +1 the further holes are on the host's atoms."]}, "run_times": ["HSE06 single point, with a search for lower states, in our DFT code (48 atoms): 144 s on 8 vCPUs (AMD EPYC).", "HSE06 relaxation, with a search for lower states, in our DFT code, 7 runs (48 atoms): 94 to 630 s each on 8 vCPUs (AMD EPYC, Intel Xeon).", "HSE06 band edges of the host in our DFT code (4 atoms): 5 s on 16 vCPUs (AMD EPYC).", "HSE06 relaxation of the host's own cell in our DFT code (4 atoms): 27 s on 8 vCPUs (Intel Xeon).", "HSE06 band edges of the host in our DFT code (4 atoms): 19 s on 8 vCPUs (Intel Xeon).", "DD-RSH-CAM single point, with a search for lower states, in our DFT code, 2 runs (48 atoms): 83 to 187 s each on 8 vCPUs (AMD EPYC).", "DD-RSH-CAM relaxation, with a search for lower states, in our DFT code, 6 runs (48 atoms): 138 to 1,807 s each on 8 vCPUs (AMD EPYC, Intel Xeon).", "DD-RSH-CAM band edges of the host in our DFT code (4 atoms): 6 s on 16 vCPUs (AMD EPYC).", "DD-RSH-CAM relaxation of the host's own cell in our DFT code (4 atoms): 16 s on 8 vCPUs (Intel Xeon).", "DD-RSH-CAM band edges of the host in our DFT code (4 atoms): 14 s on 8 vCPUs (Intel Xeon).", "HSE06 single point of a reference in our DFT code, 2 runs (1 to 2 atoms): 14 to 15 s each on 8 vCPUs (AMD EPYC).", "r²SCAN+rVV10 single point, with a search for lower states, in our DFT code, 3 runs (48 atoms): 50 to 79 s each on 8 vCPUs (AMD EPYC, Intel Xeon).", "r²SCAN+rVV10 single point of a reference in our DFT code, 2 runs (1 to 2 atoms): 4 to 5 s each on 8 vCPUs (AMD EPYC, Intel Xeon)."]}